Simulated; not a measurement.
{"formula": "Ag2SnTeO6", "space_group": "C2/m", "property": "band gap", "method": {"name": "HSE06, without phonons or spin–orbit coupling, but for the values that name the coupling", "program": "dft", "known_error": "In our tests on 80 compounds of Cu or Ag, HSE06 missed the measured gap by 0.35 eV on average, and was usually too narrow."}, "notes": ["HSE06's band edges were sought on its k-mesh, at points where the ground state's bands lie at or near their edges, and where its own levels pointed to a narrower gap. So a place that symmetry doesn't fix is usually taken from those bands, and is only rough.", "The change that spin–orbit coupling makes to the gap is from HSE06 made self-consistent with it.", "Coordinates of k are in the reciprocal axes of the conventional cell.", "The remaining notes are on the crystal's structure and ground state.", "The ground state's two gaps alone don't show whether spin–orbit coupling has inverted the bands."], "structure": {"cell": {"a": 9.539, "b": 5.59, "c": 5.535, "beta": 125.55}, "sites": [["Ag", "4i", 0.2501, 0, 0.7571], ["Sn", "2a", 0, 0, 0], ["Te", "2d", 0, 0.5, 0.5], ["O", "4i", 0.2589, 0, 0.3538], ["O", "8j", 0.0507, 0.2573, 0.7903]], "relaxed_in": "r²SCAN", "starting_structure": "a calculated one from the Alexandria database"}, "values": {"band_gap_eV": 0.95, "gap_type": "indirect", "valence_top_at": "near k = (0.89, 0, −0.18)", "conduction_bottom_at": "Γ", "least_direct_gap_eV": 1.05, "least_direct_gap_at": "Γ", "band_gap_with_spin_orbit_eV": 0.91, "least_direct_gap_with_spin_orbit_eV": 1.01}, "ground_state": {"method": "r²SCAN", "program": "dft", "energy_above_hull_meV_per_atom": 71, "band_gap_eV": 0.09, "band_gap_with_spin_orbit_eV": 0.06, "magnetic_order": "none"}, "run_times": {"this_property": ["HSE06 single point with band energies (10 atoms, 5×5×5 k-mesh, bands at 6 k-points): 20 s on 16 vCPUs (AMD EPYC).", "HSE06 single point (10 atoms, 5×5×5 k-mesh): 14 s on 16 vCPUs (AMD EPYC).", "HSE06+SOC single point with band energies (10 atoms, 5×5×5 k-mesh, bands at 2 k-points): 2.8 min on 16 vCPUs (AMD EPYC).", "Together these used 54 vCPU-minutes."]}}